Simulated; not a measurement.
{"formula": "MnRh5Ga4", "space_group": "P4/mmm", "property": "optical response and colour of a metal", "method": {"name": "r²SCAN", "program": "dft", "known_error": "In our tests on 21 metals, its reflectance near 633 nm missed the measured one by 4 percentage points in the median, but by 19 to 28 in copper, TiN and AuAl₂, and in an earlier test by 38 in VN."}, "notes": ["The spectrum is that of independent particles, without local fields or spin–orbit coupling. The free electrons' damping isn't calculated, but taken as 0.1 eV. The transitions between bands are smeared by 0.1 eV, and their lifetimes, which would smooth peaks and dips, are left out.", "A reflectance is a flat surface's at normal incidence, and the colour is that of its mirror reflection in daylight. They and ε are means over polarisations. The film is free-standing and has that mean ε, and the sunlight is AM1.5G. The sphere is far smaller than the wavelength, and a value for a range is a mean over photon energy.", "These are the figures of the magnetic order that is given, and can change much with that order. The plasma energy and colour can be far off if the moments are false.", "The lowest plasmon is taken as the first energy at which ε₁ rises through zero with an ε₂ under 2, or under 5 if that zero is sharp. The strongest peak of energy loss can lie far higher. Over 8 eV ε₁ often grazes zero, so the plasmon can be many eV wide, and another zero could have counted. Its energy hasn't been tested against measurement.", "The remaining notes are on the crystal's structure and ground state.", "r²SCAN can give a metal moments that are too large, or that the real one lacks, and can choose the wrong order."], "structure": {"cell": {"a": 3.012, "c": 15.033}, "sites": [["Mn", "1a", 0, 0, 0], ["Rh", "1d", 0.5, 0.5, 0.5], ["Rh", "2h", 0.5, 0.5, 0.1057], ["Rh", "2h", 0.5, 0.5, 0.3025], ["Ga", "2g", 0, 0, 0.1981], ["Ga", "2g", 0, 0, 0.3997]], "relaxed_in": "r²SCAN", "starting_structure": "a calculated one from the Alexandria database"}, "values": {"unscreened_plasma_energy_of_free_electrons_eV": 4.2, "least_unscreened_plasma_energy_over_polarisations_eV": 3.62, "polarisation_of_plasmon_and_onset": "across c", "lowest_plasmon_eV": 19.44, "interband_onset_eV": null, "reflectance_percent": {"450 nm": 47, "550 nm": 50, "633 nm": 50, "650 nm": 50}, "permittivity_at_633_nm": {"ε1": 4.8, "ε2": 19}, "interband_ε2": {"0.5 eV": 27, "0.75 eV": 26, "1 eV": 27, "1.25 eV": 24, "1.5 eV": 21, "2 eV": 20, "3 eV": 12, "5 eV": 6.3}, "colour_CIELAB": {"L*": 76, "a*": -1, "b*": 3, "C*": 3}, "sunlight_absorbed_by_an_opaque_piece_percent": 47, "daylight_through_a_10_nm_film_percent": 24, "width_of_hyperbolic_range_eV": 0.0, "absorption_of_a_small_sphere_in_water_um2_per_um3": {"400 to 700 nm": 15, "700 to 1350 nm": 5.7}, "mean_interband_ε2_from_800_to_2500_nm": 25}, "ground_state": {"method": "r²SCAN", "program": "dft", "energy_above_hull_meV_per_atom": 30, "magnetic_order": "ferromagnetic"}, "notes_on_the_results": {"notes": ["The free electrons' plasma energy is 4.20 eV (4.5 across c and 3.6 along c). The plasmon is given for light polarised across c, where the crystal conducts best. That polarisation's ε₁ first rises through zero at 0.91 eV, but with an ε₂ of 26 that is too damped to count as a plasmon. The lowest zero that is sharp, or has little loss, is the plasmon at 19.44 eV.", "Up to 8 eV, the mean ε₂ of the transitions between bands has a local peak of 9.4 at 6.2 eV. For light polarised across c, the ε₂ of the transitions between bands is already over 1 at 0.3 eV, the lowest energy that is looked at, so no onset is given. A clear window, in which it stays under 1 just above the plasmon, is looked for only where the plasmon lies under 5 eV.", "Between 0.5 and 5 eV, a small sphere of it in water absorbs with its most prominent peak at 4.84 eV, where its cross-section for each volume is 56 μm² per μm³ and ε is 0.58 + 6.5i. The sphere's plasmon needs ε₁ near −3.5 and a small ε₂.", "From 4.06 eV to 4.62 eV, ε₁ is negative for one polarisation and positive for another, and that is the widest of several such stretches. But to count as hyperbolic it has to be larger in size than ε₂ in both, and no such range is 0.05 eV wide. Within that stretch it comes nearest at 4.20 eV, where ε is −0.26 + 9.2i across c and 0.76 + 10i along c."]}, "run_times": {"this_property": ["r²SCAN single point with independent-particle optics (10 atoms, 648 k-points, 153 bands, k·p interpolation between the k-points, spin-polarised): 4.4 min on 4 vCPUs (AMD EPYC)."]}}